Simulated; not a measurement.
{"formula": "Rb2PbO3", "space_group": "Cmc2_1", "property": "Pockels effect", "method": {"name": "r²SCAN perturbation theory for χ⁽²⁾, the Raman tensors, the Born charges and the vibrations at Γ, in a clamped cell at 0 K and at low optical frequency", "program": "The DFT code, with our own scripts for combining those by Veithen, Gonze and Ghosez's formula", "known_error": "In our tests on ten bulk crystals with gaps over 1.5 eV in r²SCAN, a main entry was typically 16% from the measured one and 0.6 to 1.3 times it, but three or four times off against films of AlN and GaN, and other entries were rougher."}, "notes": ["r is in Voigt's notation, with x, y and z along a, b and c. Symmetry gives the entries that aren't listed, and all change sign in the inverted crystal.", "Each largest value is over all polarisations of the light and directions of the field. The field's sense, which isn't given, is the one that makes r positive, and its parts' signs follow that.", "A field E changes the refractive index n by −n³rE/2.", "Where a cation has a lone pair, as Pb, Bi and Sn can, r²SCAN can greatly overstate the polar distortion, as it did in PbTiO₃ and Sn₂P₂S₆.", "The values leave out spin–orbit coupling.", "The remaining notes are on the crystal's structure and ground state.", "The gap in r²SCAN is typically 20 to 30% too narrow, by our tests."], "values": {"largest_r_pm_per_V": 3.04, "largest_n3r_pm_per_V": 18.4, "largest_n3r_over_the_permittivity_along_the_field_pm_per_V": 2.19, "of_the_largest_r": {"light_polarised": "along b", "field": "along c", "electrons_part_pm_per_V": 1.76, "ions_part_pm_per_V": 1.28, "clamped_permittivity_along_the_field": 13.2, "vibrations_that_give_most": [{"frequency_cm-1": 76, "part_pm_per_V": 1.22, "kinetic_energy": "75% on Rb, 14% on Pb and 12% on O"}, {"frequency_cm-1": 204, "part_pm_per_V": 0.64, "kinetic_energy": "92% on O"}, {"frequency_cm-1": 114, "part_pm_per_V": -0.43, "kinetic_energy": "66% on O and 26% on Rb"}]}, "of_the_largest_n3r": {"light_polarised": "at θ = 64° from z and φ = 90° from x", "field": "at θ = 42° from z and φ = 90° from x", "refractive_index": 1.846, "r_pm_per_V": 2.92, "electrons_part_pm_per_V": 1.72, "ions_part_pm_per_V": 1.2, "vibrations_that_give_most": [{"frequency_cm-1": 76, "part_pm_per_V": 0.75, "kinetic_energy": "75% on Rb, 14% on Pb and 12% on O"}, {"frequency_cm-1": 114, "part_pm_per_V": -0.51, "kinetic_energy": "66% on O and 26% on Rb"}]}, "of_the_largest_n3r_over_the_permittivity": {"light_polarised": "at θ = 44° from z and φ = 89° from x", "field": "at θ = 83° from z and φ = 91° from x", "refractive_index": 1.898, "r_pm_per_V": 2.54, "electrons_part_pm_per_V": 1.51, "ions_part_pm_per_V": 1.03, "clamped_permittivity_along_the_field": 7.93, "vibrations_that_give_most": [{"frequency_cm-1": 161, "part_pm_per_V": 0.62, "kinetic_energy": "53% on Pb and 45% on O"}, {"frequency_cm-1": 210, "part_pm_per_V": 0.54, "kinetic_energy": "56% on O and 41% on Pb"}]}, "r_pm_per_V": {"r23": 3.04, "r42": 2.47, "r51": -1.83, "r13": -1.42, "r33": -1.41}, "electrons_parts_pm_per_V": {"r23": 1.76, "r42": 1.47, "r51": -0.87, "r13": -1.11, "r33": -0.78}, "ions_parts_pm_per_V": {"r23": 1.28, "r42": 1.0, "r51": -0.97, "r13": -0.31, "r33": -0.63}, "refractive_indices_for_light_polarised": {"along a": 1.759, "along b": 1.815, "along c": 1.989}}, "structure": {"cell": {"a": 10.932, "b": 7.411, "c": 6.048}, "sites": [["Rb", "8b", 0.1621, 0.1428, 0], ["Pb", "4a", 0, 0.4068, 0.4739], ["O", "4a", 0, 0.139, 0.4011], ["O", "8b", 0.1295, 0.5216, 0.2341]], "relaxed_in": "r²SCAN", "starting_structure": "a measured one from the Crystallography Open Database"}, "ground_state": {"method": "r²SCAN", "program": "dft", "energy_above_hull_meV_per_atom": 0, "magnetic_order": "none"}, "notes_on_the_results": {"notes": ["The electrons' response keeps r²SCAN's own gap, which is about 1.9 eV on its k-mesh, though a mesh can miss the band edges. The cell is clamped, as above its acoustic resonances, so the part that a piezoelectric strain adds is left out."]}, "run_times": {"this_property": ["r²SCAN DFPT Raman tensors and χ⁽²⁾ with their ground state (12 atoms, 4×4×4 k-mesh, 6×6×6 k-mesh for the density and further k-points of its own for the field's response): 1.9 min on 16 vCPUs (AMD EPYC).", "r²SCAN DFPT Γ-point phonons, permittivity and Born charges with their ground state (12 atoms, 72 k-points, further k-points of its own for the field's response): 45 s on 16 vCPUs (AMD EPYC).", "Together these used 43 vCPU-minutes."]}}